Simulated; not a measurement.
{"step": "HBr* → Br* + H*", "covered_by": "Br*, 10 in the cell, or 8.6 a nm²", "face": "Al₃Sc(111)", "about": "Part of a network of reactions for the thermal atomic layer deposition of Al3Sc on itself. The slab was cut from the crystal at rev-vdW-DF2's lattice (a = 4.094 Å), and is 7.3 Å thick, with its lowest 50% of atoms held and Al and Sc outermost. In rev-vdW-DF2 it had the lowest surface energy of 9 endings of 5 low-index faces that aren't polar, each in its smallest cell, at chemical potentials midway between those of the film's equilibria with its two neighbouring solids. In rev-vdW-DF2's tests of this slab with Cl, CO and an adatom, a finer k-mesh than the energies' moved an energy of adsorption by up to 0.03 eV (2.3%), a wider cell (where the site was the same) by 0.04 eV (2.8%), and more held layers by 0.11 eV (7.6%), where the percentages are of those energies' mean size.", "method": "Plane-wave PAW DFT in our DFT code. rev-vdW-DF2 made the structures and vibrations, from starts that learned potentials proposed, and r²SCAN+rVV10, optB88-vdW and RPBE are single points on those structures. optB88-vdW is close kin to rev-vdW-DF2, so their agreement shows little. RPBE has no dispersion, so it binds large fragments too weakly, to the slab and to each other. A star marks what is adsorbed. Energies are electronic, with no zero-point energy unless they say so. PET-MAD ran with D3 dispersion. The slab is Al48Sc16, with its lowest 32 atoms held, in a cell of 1.16 nm² by 25 Å, with a dipole correction. Its k-mesh is 2×2 shifted for structures and 3×3 shifted for energies, which are extrapolated from a Gaussian smearing of 0.2 eV. Each energy had a search for lower electronic states. rev-vdW-DF2's also tested for a magnet, and the other methods have spin only where it found one. In a bond or a structure the slab's atoms are marked (s) and the layer's (l), and z is from the slab's highest atom under the layer alone. Atoms count as bonded within 1.22 times the sum of their covalent radii plus 0.1 Å, and hollows of different stacking aren't told apart. Wavenumbers are with the slab held still, so by the reduced mass the stretch of a bond to one of its atoms is too low, by up to about half where that atom is much the lighter. The layer is held still too, so the stretch of a heavy atom's bond to one of its light atoms can be several times too low. The layer's copies are spectators, and whatever the equation names is added to them. Every structure has that same count, which stay whole on the slab but are arranged anew, and its energy is taken against the layer alone, as its own search arranged it, which needn't be the lowest way. What is added can squeeze the spectators into the rest of a small cell, which can cost more than on a wide face at this coverage. Only a metal atom that is added, bare or in a complex, may bond to spectators, and not if one of its ligands is their like. Any other bond to one counts as another species, and so as another step. Whether such a layer would form, or last at a process's temperature, isn't tested here. Each reactant and product is at its lowest found, in a cell of its own with the whole layer.", "the_layer_alone_in_rev-vdW-DF2": {"copies_by_their_bonds": {"Br to 1 Al and 1 Sc": 10}}, "search": "The learned potential PET-MAD began 18 scans and 40 guesses with the bonds half made, tried tops in 112 further arrangements of the spectators, and refined the lowest. DFT tried 3 of its lowest paths, and a lower one may exist. Moves between sites, of the spectators too, are taken to be faster than the step.", "known_errors": ["Against 15 barriers of small molecules on Ru, Rh, Ir and NiAl, derived from measurements (three are those of functionals that match molecular beams, one of them RPBE), the mean absolute error was 0.41 eV (46% of the mean size) in rev-vdW-DF2, 0.50 (55%) in r²SCAN+rVV10, 0.35 (39%) in optB88-vdW and 0.16 (18%) in RPBE. On average rev-vdW-DF2 put the 7 from the gas 0.56 eV (77%) too low, the 5 splittings on the surface 0.29 eV (31%) too low and the 3 recombinations 0.28 eV (22%) too high. In rev-vdW-DF2, 29 differences between them of over 0.2 eV (0.87 on average) were 58% off, and 86% had the right sign. So rev-vdW-DF2 missed our pass mark (0.2 eV and 25%, with differences under 50% off and 85% right in sign). RPBE met it. Trends between faces are barely tested. No measured case had a halogen, a precursor or a large ligand, or was on Mo or a silicide.", "That check is of clean faces. Among spectators only two values were checked, water's binding among O on Ru and CO's barrier to burning among O on Rh (with 0.44 of a layer, against the measured 0.5), and the mean absolute error was 0.18 eV (20% of the mean size) in rev-vdW-DF2, 0.33 (37%) in r²SCAN+rVV10, 0.18 (21%) in optB88-vdW and 0.27 (30%) in RPBE. These are too few for a pass.", "A lower arrangement may exist. A fragment that is no step's reactant has seldom had such a start.", "Of 161 random states and tops on covered faces, a search twice as long from another seed found one lower by over 0.1 eV for 29 (18%), by 1.12 eV at most, and only a higher one for 25. It found one for 1 of the 2 that had none.", "In 14 random cases with no spin in the narrower cells, VASP's r²SCAN+rVV10 gave the saddles' heights over their two ends within 0.008 eV of this program's on average (1.0% of their mean size), and 0.04 eV at worst."], "outcome": "The top is a saddle that was converged on DFT's forces, with a negative curvature along its mode. DFT relaxations from its two sides gave the structures before and after it. Those could stop at 0.05 eV/Å, so either may be a shelf and no true minimum.", "top_above_the_reactants_eV": {"covered": {"rev-vdW-DF2": 0.69, "r²SCAN+rVV10": 0.68, "optB88-vdW": 0.73, "RPBE": 1.2, "range": "0.52 eV, 63% of their mean size (0.05 eV without RPBE)"}, "clean": {"rev-vdW-DF2": 0.02, "r²SCAN+rVV10": 0.01, "optB88-vdW": 0.03, "RPBE": 0.01}}, "top_above_the_free_molecule_eV": {"covered": {"rev-vdW-DF2": 0.48, "r²SCAN+rVV10": 0.45, "optB88-vdW": 0.47, "RPBE": 1.28, "range": "0.83 eV, 124% of their mean size (0.03 eV without RPBE)", "signs": "agree"}, "clean": {"rev-vdW-DF2": -0.38, "r²SCAN+rVV10": -0.41, "optB88-vdW": -0.41, "RPBE": -0.02}}, "top_above_the_products_eV": {"covered": {"rev-vdW-DF2": 1.25, "r²SCAN+rVV10": 1.44, "optB88-vdW": 1.23, "RPBE": 0.96, "range": "0.48 eV, 39% of their mean size (0.21 eV without RPBE)"}, "clean": {"rev-vdW-DF2": 1.92, "r²SCAN+rVV10": 2.03, "optB88-vdW": 1.96, "RPBE": 1.72}}, "reaction_energy_eV": {"covered": {"rev-vdW-DF2": -0.56, "r²SCAN+rVV10": -0.76, "optB88-vdW": -0.5, "RPBE": 0.24, "range": "1.00 eV, 194% of their mean size (0.26 eV without RPBE)", "signs": "differ, but only by RPBE's"}, "clean": {"rev-vdW-DF2": -1.89, "r²SCAN+rVV10": -2.02, "optB88-vdW": -1.93, "RPBE": -1.71}}, "rates": {"about": "By transition-state theory, at kT/h over the highest in free energy of the top and the two sides, with no tunnelling, diffusion or count of equivalent paths. Where two fragments meet, a constant is per site, and is to be multiplied by both coverages. The adsorbate's atoms vibrate harmonically on a rigid slab, with imaginary modes and those under 50 cm⁻¹ raised to that, which understates the entropy of what is loosely bound. They leave out the layer's own vibrations and the entropy of its arrangements.", "°C": [200, 300, 400], "forward": {"rev-vdW-DF2_zero_point_change_to_the_top_eV": -0.07, "rev-vdW-DF2_prefactor_over_the_top_at_300_°C_per_s": "7.2e+11", "log10_rate_constant_per_s": {"rev-vdW-DF2": [5.3, 6.5, 7.3], "r²SCAN+rVV10": [5.4, 6.5, 7.3], "optB88-vdW": [4.8, 6.0, 6.9], "RPBE": [-0.2, 1.9, 3.4], "range": [5.6, 4.6, 3.9], "range_without_RPBE": [0.6, 0.5, 0.4]}}, "backward": {"rev-vdW-DF2_zero_point_change_to_the_top_eV": -0.1, "rev-vdW-DF2_prefactor_over_the_top_at_300_°C_per_s": "4.5e+13", "log10_rate_constant_per_s": {"rev-vdW-DF2": [1.4, 3.6, 5.2], "r²SCAN+rVV10": [-0.7, 1.8, 3.7], "optB88-vdW": [1.5, 3.7, 5.3], "RPBE": [4.4, 6.1, 7.3], "range": [5.1, 4.3, 3.6], "range_without_RPBE": [2.2, 1.9, 1.6]}}, "from_the_gas": {"about": "Of an ideal gas that is trapped at every collision, and then either leaves or takes this step, on 15 sites a nm². It assumes a free way to where the path begins, which may be a ready hole in the layer, so the real chance may be orders of magnitude lower.", "collisions_per_site_and_s_at_10_Pa": [9000.0, 8200.0, 7500.0], "log10_chance_per_collision_if_the_way_in_is_free": {"rev-vdW-DF2": [-7.0, -6.1, -5.5], "r²SCAN+rVV10": [-6.8, -5.9, -5.3], "optB88-vdW": [-7.0, -6.1, -5.4], "RPBE": [-15.6, -13.2, -11.4], "range": [8.8, 7.3, 6.1], "range_without_RPBE": [0.2, 0.2, 0.2]}}}, "in_rev-vdW-DF2": {"apart": {"HBr*": "it lies clear of the slab", "Br*": "Br to 1 Al and 1 Sc", "H*": "H to 2 Al and 1 Sc"}, "along_the_path": {"before": {"eV_against_the_top_on_the_structures_mesh": -0.7, "parting_Br1–H2_Å": 1.44, "bonded": "it lies clear of the slab"}, "top": {"eV_against_the_top_on_the_structures_mesh": 0.0, "parting_Br1–H2_Å": 2.0, "bonded": "H to 1 Al"}, "after": {"eV_against_the_top_on_the_structures_mesh": -0.13, "parting_Br1–H2_Å": 3.06, "bonded": "H to 1 Al and 1 Sc"}}, "at_the_top": {"bonds_to_the_slab_Å": {"H2–Al(s)": [1.84]}, "bader_charge_e": -0.85, "bader_charges_e": {"Br1": -0.41, "H2": -0.44}, "work_function_eV": {"the_layer_alone": 4.9, "with_it": 5.44}, "wavenumbers_cm-1": "564i 61 78 105 627 937", "to_the_nearest_spectators_Å": ["Br1–Br(l) 3.28", "Br1–Br(l) 3.49", "Br1–Br(l) 3.50"], "structure_Å": "Br1 0.00 0.00 3.37; H2 -0.07 -0.01 1.37; Al(s) 0.53 -0.71 -0.22; Br(l) 0.66 2.77 1.74; Br(l) 0.04 -3.14 1.85; Br(l) -2.63 1.74 1.84"}}, "notes": ["HBr* is bound differently on the clean face (Br to 1 Sc), so the two faces' values are of unlike states.", "On the clean face, the saddle's mode hardly changes the reacting Br–H distance, so it's mainly another motion, such as a turn, a slide or an approach to the slab."], "doubts": ["Some of these results are doubtful; see the notes after them."], "notes_on_the_results": {"doubts": ["In rev-vdW-DF2 1 of 3 starts of HBr* on the clean face didn't stay as they were. The lowest of those became Br* + H*, 1.84 eV below the given state, which may be short-lived.", "Past the top one product has yet to bond to the surface. DFT didn't follow the rest of the way, so the barrier may be too low."]}, "run_times": ["a search for a fragment's layers with the learned potential PET-MAD (80 atoms): 1,519 s on 16 vCPUs (AMD EPYC).", "anneals by molecular dynamics, and relaxations with a learned potential, and not DFT (74 atoms): 79 s on one shared H100.", "relaxations with a learned potential, and not DFT (74 atoms): 1 s on one shared H100.", "rev-vdW-DF2 relaxation of a slab in our DFT code, 4 runs (74 atoms): 36 to 45 s each on 16 vCPUs (AMD EPYC).", "rev-vdW-DF2 single point on a slab in our DFT code, with a search for lower electronic states, 4 runs (74 to 76 atoms): 49 to 533 s each on 16 vCPUs (AMD EPYC, Intel Xeon).", "a search for a fragment's poses with the learned potential PET-MAD (66 atoms): 178 s on 16 vCPUs (AMD EPYC).", "a search for a step's saddles with the learned potential PET-MAD, 2 runs (66 to 76 atoms): 1,072 to 1,764 s each on 16 vCPUs (AMD EPYC).", "a search for a fragment's poses among spectators with the learned potential PET-MAD (76 atoms): 410 s on 16 vCPUs (Intel Xeon).", "rev-vdW-DF2 search for a saddle and its ends in our DFT code, with the learned potential PET-MAD choosing the steps (76 atoms): 899 s on 16 vCPUs (Intel Xeon).", "r²SCAN+rVV10 single point on a slab in our DFT code, with a search for lower electronic states, 2 runs (74 to 76 atoms): 122 to 253 s each on 16 vCPUs (Intel Xeon).", "optB88-vdW single point on a slab in our DFT code, with a search for lower electronic states, 2 runs (74 to 76 atoms): 22 to 29 s each on 16 vCPUs (AMD EPYC).", "RPBE single point on a slab in our DFT code, with a search for lower electronic states, 2 runs (74 to 76 atoms): 16 to 20 s each on 16 vCPUs (AMD EPYC).", "rev-vdW-DF2 force constants of an adsorbate by finite differences in our DFT code (76 atoms): 116 s on 16 vCPUs (Intel Xeon)."]}